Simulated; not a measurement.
{"material": "amorphous Hf₀.₆Al₀.₄O₁.₈ on Si", "family": "amorphous insulators on silicon, germanium and other cubic channels", "design": {"channel": "Si", "host": "Hf", "guest": "Al", "share": 0.4, "nitrogen": 0}, "what": "one periodic stack of amorphous Hf₀.₆Al₀.₄O₁.₈ and Si(001), with two interfaces", "formula": "Al16Hf24O88Si88", "method": "A stack is periodic, with two abrupt interfaces on Si(001), and has no native oxide, interlayer, hydrogen or fixed charge. The insulator has just enough extra anions to take the electrons of the faces' cut bonds. The insulator was melted and quenched between the faces by the learned potential PET-MAD, with every mass set to 25 u, under restraints that keep the channel whole, its back bonds free of anions, the anions apart and the film unpolarised. Then r²SCAN relaxed it for up to about eight steps at one k-point, with the channel's inner planes held, and lined up the two sides by the potentials at their atoms. The insulator's edges are medians over 6 cells of the glass alone, which PET-MAD quenched and r²SCAN relaxed. They are from PBE0 with 1/ε∞ of exact exchange, in one snapshot of PET-MAD's zero-point and 300 K vibrations. The channel's edges are HSE06's at r²SCAN's lattice, with the valence edge raised as spin–orbit coupling raises r²SCAN's. The code is our DFT code, but for the channel's lattice and spin–orbit shift and the glass's ε∞, which are VASP's.", "check_against_measurements": {"summary": "This method failed its check, against internal photoemission from one group on 12 channels and photoemission from seven groups on silicon. Between channels, a change in the insulator's conduction edge over the channel's valence edge was 0.68 eV off (root mean square), where 0.5 was allowed and predicting no change gives 0.70. A change of insulator was 0.69 eV off for electrons, against 0.64, and 0.87 for holes, against 0.92. Without silica, both were about twice as far off as predicting no change. Against internal photoemission, the conduction edges of insulators other than silica lay 0.5 eV too low on silicon, on average, and 0.5 eV too high on germanium. Barriers for holes were 0.7 eV too high on average, and Al₂O₃'s and HfO₂'s on silicon 0.9 to 2.3 eV too high. Nine of the alloy channels weren't compared, SiGe among them. The channel's gap, which the barrier for electrons subtracts, is unchecked, as are the density, the permittivity and the bonds.", "properties": {}}, "caveats": ["The potential feels no long-range field, and it sets where the ions near the interface end up, and so the interface's dipole. Melting eight pairs again in r²SCAN moved their mean barriers by up to 0.7 eV, and the standard errors leave that out.", "A stack has a gap if r²SCAN gives it over 0.3 eV at its one k-point. The others are averaged in, and the mean is unsound if they are the majority.", "By our own rule, a cell is partly crystallised if its cations' strongest Bragg peak is over half a perfect crystal's. Glassy ones have 0.15 to 0.4 of it, and some lie between.", "The hybrid's gaps of these glasses can miss those of real films by about 2 eV either way. Silica's is 9.9 eV against a measured 8.9 (Afanas'ev and Stesmans, 2000)."], "against_photoemission": "This very pair wasn't compared. In the check's Al₂Hf₂O₇ on Si, the insulator's conduction edge over the channel's valence edge is 0.76 eV below one group's measured value, and the barrier for holes is 1.77 eV above one group's measured value. This design may miss by another amount.", "this_stack": {"electron_barrier_ev": 1.795, "hole_barrier_ev": 3.67, "r2scan_gap_at_one_k_point_ev": 1.209}, "mean_of_all_stacks": {"electron_barrier_ev": 1.325, "hole_barrier_ev": 4.142, "percent_with_a_gap": 100.0}, "partly_crystallised": false, "strongest_bragg_peak_of_the_cations": 0.201, "mean_atom_of_the_channel_faces": {"bonds_to_insulator_anions": 2.0, "bonds_to_insulator_cations": 0.0, "bonds_along_the_face": 0.0, "share_with_under_four_bonds": 0.0}, "largest_force_left_ev_angstrom": 0.111, "quench_ps": 14.4, "structure_from_learned_potential": {"lattice_angstrom": [[10.88, 0.0, 0.0], [0.0, 10.88, 0.0], [0.0, 0.0, 29.588]], "sites_fractional": [["Si", 0.9751, 0.9801, 0.463], ["Si", 0.2917, 0.2782, 0.4659], ["Si", 0.0311, 0.5297, 0.4553], ["Si", 0.2347, 0.7387, 0.4599], ["Si", 0.5319, 0.0261, 0.4674], ["Si", 0.7288, 0.2444, 0.4637], ["Si", 0.4994, 0.4869, 0.47], ["Si", 0.7782, 0.7626, 0.4564], ["Si", 0.1348, 0.3705, 0.418], ["Si", 0.3905, 0.1322, 0.4177], ["Si", 0.1243, 0.8804, 0.4155], ["Si", 0.3904, 0.6326, 0.4196], ["Si", 0.6196, 0.3742, 0.415], ["Si", 0.8733, 0.1307, 0.4182], ["Si", 0.63, 0.8808, 0.4174], ["Si", 0.8863, 0.6296, 0.4088], ["Si", 0.0026, 0.2508, 0.3707], ["Si", 0.2549, 0.0067, 0.371], ["Si", 0.0073, 0.7579, 0.3654], ["Si", 0.2589, 0.5027, 0.3713], ["Si", 0.5014, 0.2524, 0.3667], ["Si", 0.7525, 0.0046, 0.3694], ["Si", 0.5054, 0.7558, 0.37], ["Si", 0.75, 0.4999, 0.3689], ["Si", 0.125, 0.125, 0.3217], ["Si", 0.375, 0.375, 0.3217], ["Si", 0.125, 0.625, 0.3217], ["Si", 0.375, 0.875, 0.3217], ["Si", 0.625, 0.125, 0.3217], ["Si", 0.875, 0.375, 0.3217], ["Si", 0.625, 0.625, 0.3217], ["Si", 0.875, 0.875, 0.3217], ["Si", 0.0, 0.0, 0.2758], ["Si", 0.25, 0.25, 0.2758], ["Si", 0.0, 0.5, 0.2758], ["Si", 0.25, 0.75, 0.2758], ["Si", 0.5, 0.0, 0.2758], ["Si", 0.75, 0.25, 0.2758], ["Si", 0.5, 0.5, 0.2758], ["Si", 0.75, 0.75, 0.2758], ["Si", 0.125, 0.375, 0.2298], ["Si", 0.375, 0.125, 0.2298], ["Si", 0.125, 0.875, 0.2298], ["Si", 0.375, 0.625, 0.2298], ["Si", 0.625, 0.375, 0.2298], ["Si", 0.875, 0.125, 0.2298], ["Si", 0.625, 0.875, 0.2298], ["Si", 0.875, 0.625, 0.2298], ["Si", 0.0, 0.25, 0.1838], ["Si", 0.25, 0.0, 0.1838], ["Si", 0.0, 0.75, 0.1838], ["Si", 0.25, 0.5, 0.1838], ["Si", 0.5, 0.25, 0.1838], ["Si", 0.75, 0.0, 0.1838], ["Si", 0.5, 0.75, 0.1838], ["Si", 0.75, 0.5, 0.1838], ["Si", 0.125, 0.125, 0.1379], ["Si", 0.375, 0.375, 0.1379], ["Si", 0.125, 0.625, 0.1379], ["Si", 0.375, 0.875, 0.1379], ["Si", 0.625, 0.125, 0.1379], ["Si", 0.875, 0.375, 0.1379], ["Si", 0.625, 0.625, 0.1379], ["Si", 0.875, 0.875, 0.1379], ["Si", 0.9993, 0.0024, 0.0905], ["Si", 0.2495, 0.2481, 0.0933], ["Si", 0.0023, 0.4994, 0.0931], ["Si", 0.2489, 0.7435, 0.0904], ["Si", 0.5023, 0.9996, 0.0931], ["Si", 0.7506, 0.2446, 0.0872], ["Si", 0.5044, 0.4929, 0.088], ["Si", 0.7492, 0.7457, 0.0936], ["Si", 0.1242, 0.3701, 0.0482], ["Si", 0.3696, 0.1181, 0.0485], ["Si", 0.1159, 0.8677, 0.046], ["Si", 0.3705, 0.6124, 0.0429], ["Si", 0.6241, 0.3619, 0.0362], ["Si", 0.8814, 0.1213, 0.0385], ["Si", 0.6251, 0.8704, 0.0491], ["Si", 0.869, 0.6155, 0.0487], ["Si", 0.006, 0.2664, 0.9936], ["Si", 0.2658, 0.9718, 0.0044], ["Si", 0.9636, 0.7625, 0.0031], ["Si", 0.2585, 0.4648, 0.9978], ["Si", 0.4585, 0.2477, 0.9947], ["Si", 0.7612, 0.97, 0.9994], ["Si", 0.4797, 0.7658, 0.0052], ["Si", 0.7887, 0.4676, 0.9973], ["O", 0.0805, 0.9543, 0.8005], ["O", 0.7177, 0.9175, 0.7671], ["O", 0.8958, 0.3663, 0.9822], ["Hf", 0.3707, 0.7523, 0.7468], ["O", 0.1903, 0.6009, 0.5691], ["O", 0.2712, 0.2565, 0.6116], ["O", 0.5227, 0.7058, 0.8192], ["O", 0.2976, 0.2126, 0.5144], ["O", 0.7434, 0.615, 0.7958], ["O", 0.6474, 0.0961, 0.6866], ["O", 0.2568, 0.8363, 0.8331], ["O", 0.6465, 0.9635, 0.8516], ["Al", 0.8663, 0.253, 0.7708], ["O", 0.0579, 0.1622, 0.6004], ["O", 0.7391, 0.542, 0.6832], ["O", 0.7332, 0.6732, 0.497], ["O", 0.9079, 0.6069, 0.5727], ["O", 0.0219, 0.6864, 0.9625], ["Hf", 0.6697, 0.1299, 0.6154], ["O", 0.5388, 0.7234, 0.9582], ["O", 0.6253, 0.3055, 0.6458], ["Al", 0.5937, 0.6162, 0.6807], ["O", 0.7971, 0.2847, 0.7185], ["O", 0.6221, 0.7568, 0.652], ["O", 0.176, 0.566, 0.8478], ["O", 0.8779, 0.8668, 0.4713], ["O", 0.4683, 0.4519, 0.8122], ["Hf", 0.0675, 0.8307, 0.6805], ["Hf", 0.6049, 0.27, 0.7115], ["Hf", 0.2745, 0.4503, 0.8137], ["O", 0.9586, 0.4956, 0.7028], ["O", 0.1335, 0.6568, 0.6625], ["O", 0.4684, 0.516, 0.9046], ["O", 0.2526, 0.1386, 0.7756], ["Hf", 0.1946, 0.0603, 0.6327], ["Al", 0.2376, 0.9992, 0.8094], ["O", 0.187, 0.4955, 0.9516], ["Al", 0.3654, 0.1744, 0.5652], ["O", 0.4174, 0.2545, 0.7045], ["O", 0.297, 0.0256, 0.5736], ["Al", 0.1389, 0.225, 0.7482], ["O", 0.1628, 0.7531, 0.7417], ["O", 0.4479, 0.1754, 0.9424], ["Hf", 0.886, 0.553, 0.6386], ["O", 0.9426, 0.9083, 0.7194], ["Al", 0.8049, 0.4504, 0.7282], ["O", 0.5715, 0.4879, 0.5196], ["O", 0.5698, 0.1824, 0.8625], ["Hf", 0.9303, 0.0369, 0.5733], ["O", 0.8739, 0.4074, 0.7853], ["Al", 0.0445, 0.5263, 0.5586], ["O", 0.08, 0.7918, 0.884], ["O", 0.3575, 0.4223, 0.485], ["Hf", 0.4833, 0.6931, 0.8959], ["Hf", 0.4709, 0.8731, 0.6425], ["O", 0.1487, 0.6157, 0.4748], ["Hf", 0.1107, 0.6166, 0.91], ["O", 0.864, 0.866, 0.985], ["Hf", 0.9086, 0.9816, 0.7764], ["O", 0.7721, 0.3455, 0.5007], ["O", 0.3754, 0.8722, 0.9945], ["Hf", 0.2464, 0.8779, 0.8991], ["O", 0.8995, 0.7349, 0.6532], ["O", 0.6896, 0.4372, 0.8683], ["O", 0.845, 0.8748, 0.565], ["Al", 0.7645, 0.5617, 0.8959], ["O", 0.7942, 0.1573, 0.5692], ["O", 0.4935, 0.5327, 0.6448], ["Hf", 0.2535, 0.1962, 0.9155], ["Al", 0.3554, 0.8921, 0.544], ["O", 0.5574, 0.1171, 0.7653], ["Al", 0.8911, 0.548, 0.8128], ["O", 0.1442, 0.3891, 0.5406], ["O", 0.0715, 0.9283, 0.6211], ["O", 0.7516, 0.5399, 0.953], ["O", 0.1886, 0.2025, 0.6911], ["O", 0.0141, 0.6136, 0.7821], ["Hf", 0.778, 0.5184, 0.5278], ["O", 0.825, 0.0163, 0.6368], ["O", 0.5325, 0.6475, 0.7351], ["Hf", 0.3527, 0.0617, 0.7213], ["O", 0.0118, 0.0346, 0.5118], ["Al", 0.6415, 0.0996, 0.8169], ["O", 0.6807, 0.0175, 0.9556], ["O", 0.6327, 0.1349, 0.4811], ["O", 0.3632, 0.7344, 0.6783], ["O", 0.2421, 0.0642, 0.8677], ["O", 0.8915, 0.8249, 0.8172], ["Hf", 0.7736, 0.8501, 0.6227], ["Al", 0.1138, 0.3082, 0.5909], ["Hf", 0.3039, 0.6091, 0.6281], ["O", 0.2974, 0.5819, 0.7652], ["O", 0.471, 0.9698, 0.5127], ["O", 0.3837, 0.0422, 0.6526], ["O", 0.6834, 0.7026, 0.8837], ["Al", 0.2724, 0.486, 0.5351], ["O", 0.3464, 0.9322, 0.7702], ["Al", 0.5814, 0.5585, 0.7831], ["O", 0.7227, 0.4887, 0.5926], ["Hf", 0.5579, 0.0328, 0.9075], ["O", 0.2539, 0.4655, 0.6736], ["O", 0.9963, 0.1641, 0.7619], ["Hf", 0.7019, 0.7882, 0.8229], ["Hf", 0.5242, 0.3746, 0.8696], ["O", 0.0971, 0.2341, 0.9498], ["O", 0.5147, 0.2272, 0.5776], ["O", 0.9175, 0.5682, 0.872], ["Hf", 0.0827, 0.7679, 0.8142], ["O", 0.2752, 0.8047, 0.5058], ["O", 0.7934, 0.1366, 0.802], ["Hf", 0.129, 0.56, 0.7243], ["O", 0.9618, 0.5039, 0.5037], ["O", 0.2321, 0.0165, 0.9523], ["Al", 0.6202, 0.9935, 0.7305], ["O", 0.3787, 0.788, 0.5921], ["O", 0.3772, 0.4747, 0.5791], ["Al", 0.2973, 0.3118, 0.6702], ["O", 0.0179, 0.4289, 0.6103], ["O", 0.6028, 0.9581, 0.6061], ["O", 0.3096, 0.3215, 0.8689], ["O", 0.6374, 0.4271, 0.7494], ["O", 0.4395, 0.8975, 0.8996], ["O", 0.2912, 0.7059, 0.9157], ["O", 0.1622, 0.3815, 0.7643], ["Hf", 0.5518, 0.4153, 0.5936], ["O", 0.4936, 0.909, 0.7127], ["O", 0.3479, 0.3466, 0.9812], ["O", 0.1998, 0.9654, 0.6942]]}, "structure_after_r2scan": {"lattice_angstrom": [[10.88, 0.0, 0.0], [0.0, 10.88, 0.0], [0.0, 0.0, 29.588]], "sites_fractional": [["Si", 0.9691, 0.9808, 0.4622], ["Si", 0.2841, 0.2832, 0.4638], ["Si", 0.0296, 0.5311, 0.4553], ["Si", 0.2349, 0.7385, 0.4583], ["Si", 0.5273, 0.0315, 0.4658], ["Si", 0.7252, 0.2472, 0.4616], ["Si", 0.4916, 0.486, 0.4669], ["Si", 0.7745, 0.7641, 0.4544], ["Si", 0.1283, 0.3712, 0.4173], ["Si", 0.3857, 0.1357, 0.417], ["Si", 0.1202, 0.8802, 0.4157], ["Si", 0.3888, 0.6338, 0.4178], ["Si", 0.6156, 0.3753, 0.4135], ["Si", 0.8705, 0.1313, 0.4175], ["Si", 0.6261, 0.8833, 0.4171], ["Si", 0.8859, 0.6314, 0.4083], ["Si", 0.0002, 0.2494, 0.3698], ["Si", 0.2536, 0.005, 0.3709], ["Si", 0.0068, 0.7581, 0.3648], ["Si", 0.2565, 0.502, 0.3707], ["Si", 0.5, 0.2512, 0.3658], ["Si", 0.7512, 0.0042, 0.3689], ["Si", 0.5056, 0.7568, 0.369], ["Si", 0.7502, 0.4997, 0.3685], ["Si", 0.125, 0.125, 0.3217], ["Si", 0.375, 0.375, 0.3217], ["Si", 0.125, 0.625, 0.3217], ["Si", 0.375, 0.875, 0.3217], ["Si", 0.625, 0.125, 0.3217], ["Si", 0.875, 0.375, 0.3217], ["Si", 0.625, 0.625, 0.3217], ["Si", 0.875, 0.875, 0.3217], ["Si", 0.0, 0.0, 0.2758], ["Si", 0.25, 0.25, 0.2758], ["Si", 0.0, 0.5, 0.2758], ["Si", 0.25, 0.75, 0.2758], ["Si", 0.5, 0.0, 0.2758], ["Si", 0.75, 0.25, 0.2758], ["Si", 0.5, 0.5, 0.2758], ["Si", 0.75, 0.75, 0.2758], ["Si", 0.125, 0.375, 0.2298], ["Si", 0.375, 0.125, 0.2298], ["Si", 0.125, 0.875, 0.2298], ["Si", 0.375, 0.625, 0.2298], ["Si", 0.625, 0.375, 0.2298], ["Si", 0.875, 0.125, 0.2298], ["Si", 0.625, 0.875, 0.2298], ["Si", 0.875, 0.625, 0.2298], ["Si", 0.0, 0.25, 0.1838], ["Si", 0.25, 0.0, 0.1838], ["Si", 0.0, 0.75, 0.1838], ["Si", 0.25, 0.5, 0.1838], ["Si", 0.5, 0.25, 0.1838], ["Si", 0.75, 0.0, 0.1838], ["Si", 0.5, 0.75, 0.1838], ["Si", 0.75, 0.5, 0.1838], ["Si", 0.125, 0.125, 0.1379], ["Si", 0.375, 0.375, 0.1379], ["Si", 0.125, 0.625, 0.1379], ["Si", 0.375, 0.875, 0.1379], ["Si", 0.625, 0.125, 0.1379], ["Si", 0.875, 0.375, 0.1379], ["Si", 0.625, 0.625, 0.1379], ["Si", 0.875, 0.875, 0.1379], ["Si", 0.9985, 0.0032, 0.0902], ["Si", 0.248, 0.2502, 0.0931], ["Si", 0.0, 0.5016, 0.0928], ["Si", 0.2481, 0.7449, 0.0902], ["Si", 0.5013, 0.0007, 0.093], ["Si", 0.7503, 0.2458, 0.0868], ["Si", 0.5036, 0.4941, 0.088], ["Si", 0.7481, 0.7468, 0.0931], ["Si", 0.1232, 0.3736, 0.0479], ["Si", 0.3683, 0.1203, 0.0482], ["Si", 0.1151, 0.8692, 0.0451], ["Si", 0.3714, 0.615, 0.0425], ["Si", 0.6236, 0.3648, 0.0355], ["Si", 0.8808, 0.1236, 0.0377], ["Si", 0.6245, 0.8737, 0.0482], ["Si", 0.8676, 0.6175, 0.0474], ["Si", 0.0038, 0.2715, 0.9936], ["Si", 0.2651, 0.9753, 0.0037], ["Si", 0.962, 0.7653, 0.0023], ["Si", 0.2581, 0.4682, 0.9979], ["Si", 0.4553, 0.2508, 0.9946], ["Si", 0.7607, 0.9728, 0.9984], ["Si", 0.4784, 0.7702, 0.0047], ["Si", 0.786, 0.4707, 0.9958], ["O", 0.0695, 0.9657, 0.7991], ["O", 0.7065, 0.9282, 0.7649], ["O", 0.8947, 0.371, 0.9806], ["Hf", 0.3542, 0.7637, 0.7442], ["O", 0.1719, 0.6175, 0.5686], ["O", 0.2607, 0.2693, 0.6091], ["O", 0.5161, 0.7148, 0.8179], ["O", 0.2812, 0.2162, 0.512], ["O", 0.734, 0.6278, 0.7913], ["O", 0.6341, 0.1092, 0.6852], ["O", 0.2472, 0.8482, 0.8309], ["O", 0.6399, 0.9744, 0.8494], ["Al", 0.8535, 0.2648, 0.7677], ["O", 0.0471, 0.175, 0.5975], ["O", 0.7226, 0.5541, 0.6809], ["O", 0.723, 0.6754, 0.4944], ["O", 0.8918, 0.6164, 0.5717], ["O", 0.0196, 0.6915, 0.9607], ["Hf", 0.6564, 0.1438, 0.614], ["O", 0.5378, 0.7301, 0.9572], ["O", 0.607, 0.3173, 0.6439], ["Al", 0.5764, 0.6268, 0.6782], ["O", 0.7825, 0.2985, 0.7158], ["O", 0.6055, 0.7663, 0.6491], ["O", 0.1672, 0.5717, 0.8465], ["O", 0.875, 0.8657, 0.4709], ["O", 0.4567, 0.4643, 0.8107], ["Hf", 0.0533, 0.8428, 0.6781], ["Hf", 0.5903, 0.2825, 0.7097], ["Hf", 0.264, 0.4581, 0.8111], ["O", 0.9428, 0.5093, 0.7012], ["O", 0.1167, 0.6682, 0.6607], ["O", 0.4625, 0.5254, 0.904], ["O", 0.238, 0.1491, 0.7732], ["Hf", 0.1819, 0.0722, 0.6302], ["Al", 0.227, 0.0104, 0.8079], ["O", 0.19, 0.5042, 0.9514], ["Al", 0.3523, 0.1842, 0.5626], ["O", 0.4027, 0.2662, 0.7032], ["O", 0.2855, 0.0345, 0.5714], ["Al", 0.1259, 0.2361, 0.7455], ["O", 0.1508, 0.765, 0.7393], ["O", 0.4467, 0.1786, 0.9422], ["Hf", 0.8708, 0.5655, 0.6375], ["O", 0.9317, 0.9214, 0.7178], ["Al", 0.7884, 0.4642, 0.7268], ["O", 0.5641, 0.4897, 0.5163], ["O", 0.564, 0.1934, 0.8621], ["Hf", 0.9179, 0.0476, 0.5721], ["O", 0.8615, 0.4186, 0.7826], ["Al", 0.0304, 0.5384, 0.5586], ["O", 0.0769, 0.8007, 0.8834], ["O", 0.3504, 0.4238, 0.4824], ["Hf", 0.4806, 0.7022, 0.8954], ["Hf", 0.4569, 0.8853, 0.6406], ["O", 0.1584, 0.6071, 0.4766], ["Hf", 0.116, 0.6257, 0.9097], ["O", 0.862, 0.8679, 0.9834], ["Hf", 0.8981, 0.9942, 0.7747], ["O", 0.7708, 0.3495, 0.4981], ["O", 0.3739, 0.8757, 0.9925], ["Hf", 0.2424, 0.8901, 0.8972], ["O", 0.8836, 0.7485, 0.6513], ["O", 0.6784, 0.4529, 0.8639], ["O", 0.8285, 0.8874, 0.5635], ["Al", 0.7577, 0.5712, 0.8942], ["O", 0.7816, 0.1689, 0.5681], ["O", 0.4761, 0.5435, 0.6423], ["Hf", 0.2515, 0.2054, 0.9158], ["Al", 0.3464, 0.9016, 0.5419], ["O", 0.5471, 0.1301, 0.7644], ["Al", 0.8799, 0.5587, 0.8102], ["O", 0.1344, 0.4042, 0.5391], ["O", 0.0561, 0.9416, 0.6189], ["O", 0.7462, 0.5397, 0.9507], ["O", 0.1754, 0.2134, 0.6883], ["O", 0.0043, 0.6255, 0.7805], ["Hf", 0.7669, 0.5217, 0.5258], ["O", 0.8119, 0.0281, 0.6356], ["O", 0.517, 0.6587, 0.7329], ["Hf", 0.339, 0.0732, 0.7188], ["O", 0.0007, 0.0391, 0.5111], ["Al", 0.6318, 0.1119, 0.8159], ["O", 0.6817, 0.0202, 0.9536], ["O", 0.6301, 0.1377, 0.4798], ["O", 0.3482, 0.747, 0.676], ["O", 0.2378, 0.0741, 0.8663], ["O", 0.882, 0.8366, 0.8155], ["Hf", 0.7571, 0.8636, 0.6211], ["Al", 0.1035, 0.3217, 0.5888], ["Hf", 0.2894, 0.6216, 0.625], ["O", 0.2837, 0.5924, 0.7635], ["O", 0.4632, 0.9778, 0.511], ["O", 0.3706, 0.0559, 0.6503], ["O", 0.6786, 0.7136, 0.882], ["Al", 0.2541, 0.5095, 0.5294], ["O", 0.3337, 0.9441, 0.7677], ["Al", 0.5688, 0.5718, 0.7815], ["O", 0.706, 0.4965, 0.5903], ["Hf", 0.5562, 0.0406, 0.9069], ["O", 0.2393, 0.4767, 0.6706], ["O", 0.9831, 0.1753, 0.7584], ["Hf", 0.6938, 0.7994, 0.8208], ["Hf", 0.5151, 0.3862, 0.8678], ["O", 0.0934, 0.2414, 0.949], ["O", 0.5005, 0.2394, 0.5744], ["O", 0.9067, 0.5789, 0.8686], ["Hf", 0.0709, 0.7793, 0.8142], ["O", 0.274, 0.8067, 0.5038], ["O", 0.7824, 0.1485, 0.7994], ["Hf", 0.1149, 0.5719, 0.7225], ["O", 0.9536, 0.5162, 0.5028], ["O", 0.2297, 0.0232, 0.9516], ["Al", 0.6078, 0.0065, 0.7293], ["O", 0.3659, 0.7996, 0.5903], ["O", 0.3658, 0.5009, 0.5723], ["Al", 0.2843, 0.3235, 0.6681], ["O", 0.0041, 0.4391, 0.6089], ["O", 0.5887, 0.9721, 0.6047], ["O", 0.3034, 0.3296, 0.8678], ["O", 0.6229, 0.44, 0.7475], ["O", 0.4365, 0.9067, 0.8977], ["O", 0.2884, 0.7162, 0.9132], ["O", 0.1503, 0.3917, 0.7616], ["Hf", 0.5345, 0.4281, 0.5903], ["O", 0.4812, 0.9232, 0.7102], ["O", 0.3435, 0.3477, 0.9795], ["O", 0.1875, 0.9762, 0.6911]]}, "definitions": "The barrier for holes is the channel's valence edge less the insulator's, and that for electrons is the insulator's conduction edge less the channel's. By our own rule, the glass's valence edge passes over one filled level for every 20 anions, which in oxides usually puts it 0.2 to 0.7 eV under the highest, and with nitrogen can put it further. Its conduction edge passes over up to as many empty levels that are spread over fewer than ten atoms.", "run_times": ["r²SCAN and HSE06 on the channel's crystal in our DFT code (8 atoms): 26 s on 16 vCPUs (Intel Xeon).", "melt, quench and vibrations of the glass with PET-MAD, 6 runs (112 atoms): 1,629 to 2,533 s each on 4 vCPUs (AMD EPYC).", "r²SCAN relaxation of the glass in our DFT code, 6 runs (112 atoms): 223 to 724 s each on 16 vCPUs (AMD EPYC, Intel Xeon).", "levels of the glass in our DFT code, once with HSE06 and twice with dielectric-dependent PBE0, 6 runs (112 atoms): 414 to 774 s each on 16 vCPUs (AMD EPYC, Intel Xeon).", "melt and quench of the insulator on the channel with PET-MAD, 10 runs (216 atoms): 553 to 1,271 s each on 16 vCPUs (AMD EPYC, Intel Xeon).", "r²SCAN relaxation of the stack in our DFT code, 10 runs (216 atoms): 105 to 468 s each on 16 vCPUs (AMD EPYC, Intel Xeon)."]}